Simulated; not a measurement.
{"formula": "SrCuTaS4", "space_group": "P2_1/m", "property": "vacancy", "of": {"defect": "Sr vacancy", "charge": 0}, "method": {"name": "r²SCAN+rVV10 supercell, relaxed in a fixed cell", "program": "dft", "known_error": "In 25 pure metals the vacancy's energy was 0.3 eV from the measured one on average and up to 1.1 eV off, and five vacancies other than O's in compounds with a gap were 0.2 to 1.1 eV too low; no alloy or metallic compound was checked, and of magnetic compounds only two oxides, whose O vacancies were 0.3 and 0.9 eV too high."}, "notes": ["Only the neutral defect was calculated, though in a crystal with a gap a charged one may cost less.", "The values leave out spin–orbit coupling.", "The remaining notes are on the crystal's structure and ground state.", "r²SCAN+rVV10 puts Cu's and Ag's filled d levels too high, so such a compound's gap is typically 0.6 to 1.1 eV too narrow, and can close."], "structure": {"cell": {"a": 5.682, "b": 7.841, "c": 7.777, "beta": 100.26}, "sites": [["Sr", "2e", 0.1874, 0.25, 0.1058], ["Cu", "2e", 0.3026, 0.25, 0.6957], ["Ta", "2e", 0.7929, 0.25, 0.6958], ["S", "2e", 0.495, 0.25, 0.4595], ["S", "2e", 0.6158, 0.25, 0.937], ["S", "4f", 0.0515, 0.024, 0.7311]], "relaxed_in": "r²SCAN+rVV10", "starting_structure": "a calculated one from the Alexandria database"}, "values": {"formation_energy_with_its_atom_put_in_its_element_eV": null, "element_as": null, "change_of_net_moment_muB": null}, "ground_state": {"method": "r²SCAN+rVV10", "program": "dft", "energy_above_hull_meV_per_atom": 105, "magnetic_order": "none"}, "notes_on_the_results": {"notes": ["Its energy isn't settled. Of the 63 atoms over 5.1 Å away, it moves 7 by more than the 0.5 Å that is allowed. The largest such move is S's 0.69 Å, so the supercell may be too small for it, or the crystal unstable. The crystal itself has a lower form, into which the defect lets it relax. With the atom put back, the supercell of 84 atoms relaxes to 6 meV per atom under the crystal, or 0.47 eV in all. There S has moved furthest, by 0.58 Å, and to within 0.1 Å the space group is P2_1. In a supercell of 84 atoms that repeats every 13.0 Å, the calculation gave 6.36 eV for the vacancy, against fcc Sr (space group Fm-3m, ferromagnetic in r²SCAN+rVV10, unlike the real metal; the moments lower that metal by about 8 meV per Sr atom). The vacancy is set against the supercell relaxed without it, which lies 0.47 eV under the undistorted crystal. The cell's net moment changed by 1.97 μB. A lone vacancy's energy in this crystal may be very different, so nothing here counts as a value. A learned potential (PET-OMat) finds the crystal itself ready to distort, as DFT does, so DFT started from the undistorted crystal. There was no general search for other minima, and one may be lower. Four further starting structures for DFT had a new bond between two of the vacancy's anions. One of those gave the lowest form, though those anions moved apart again. Its lead over the other forms may include the crystal's own gain."]}, "run_times": {"this_property": ["The learned potential PET-OMat, relaxations of a supercell with a vacancy (83 atoms, 1 defect position): 2.1 min on 16 vCPUs (AMD EPYC).", "r²SCAN+rVV10 relaxation in a fixed cell, 10 runs (4 k-points): from 52 s (83 atoms, 8 steps) to 3.6 min (83 atoms, spin-polarised, 6 steps) on 16 vCPUs, summing to 22 min.", "r²SCAN+rVV10 single point, 22 runs: from 36 s (83 atoms, 4 k-points, spin-polarised) to 4.5 min (83 atoms, 2×2×2 k-mesh, spin-polarised) on 16 vCPUs, summing to 39 min.", "r²SCAN+rVV10 single point, 2 runs (14 atoms): 10 s (48 k-points) and 13 s (24 k-points) on 4 vCPUs.", "Together these used 17 vCPU-hours.", "Its runs, timed or not, include those on the perfect crystal, but not any shared ones behind its element's energy."]}}